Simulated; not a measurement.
{"formula": "MnNi", "space_group": "Pm-3m", "property": "the formation energy and the cohesive energy", "method": {"name": "the RPA on formation and cohesion, starting from the crystal as relaxed in r²SCAN", "program": "VASP 6.6.1", "as_run": ["VASP calculated the energy by the RPA, with exact exchange, on r²SCAN's orbitals, for the structure that r²SCAN relaxed, and moved no atom."], "by_quantity": ["formation energy: RPA; from α-Mn", "cohesive energy: RPA"], "in_general": "Exact exchange plus correlation in the random-phase approximation (RPA), on r²SCAN's orbitals, for the relaxed crystal, its elements and most free atoms, without vibrations. It takes metals and magnets. In our tests it missed 41 measured formation enthalpies by 0.05 eV per atom on average, and r²SCAN by 0.07. Twelve light insulators' cohesive energies were 0.1 to 0.4 eV per atom below the measurements in Goldzak et al. (2022). VASP gives the exchange and correlation energies. In a second check, our DFT code repeats them for the crystal and most elements, but no free atom. Our own scripts combine and extrapolate runs with several cutoffs, k-meshes, boxes and frozen cores.", "caveats": ["In our two tests on magnetic alloys the RPA was no surer than r²SCAN: both came within 0.02 eV per atom of CoPt's measured formation enthalpy, and bound FePt about 0.1 too strongly.", "The error is judged from the changes with the k-mesh and from tests against a second program. The cohesive energy's error also has an allowance for the free atoms, which is largest, and partly a guess, for an open d shell. Both errors leave out the RPA's own error.", "The RPA's orbitals, r²SCAN's and not PBEsol's, were chosen here partly because they matched measured energies and volumes slightly better, in tests that may have included this crystal."]}, "notes": ["VASP calculated the energy by the RPA, with exact exchange, on r²SCAN's orbitals, for the structure that r²SCAN relaxed, and moved no atom.", "In our two tests on magnetic alloys the RPA was no surer than r²SCAN: both came within 0.02 eV per atom of CoPt's measured formation enthalpy, and bound FePt about 0.1 too strongly.", "Each code has its own such shift, which cancels in a formation energy as far as the atoms keep their elements' moments.", "The error is judged from the changes with the k-mesh and from tests against a second program. The cohesive energy's error also has an allowance for the free atoms, which is largest, and partly a guess, for an open d shell. Both errors leave out the RPA's own error. The calculations went as far as 216 k-points for MnNi, with reduced cutoffs on the finest mesh."], "values": {"formation_energy_by_the_RPA_in_eV_per_atom": "-0.19 (from α-Mn)", "cohesive_energy_by_the_RPA_in_eV_per_atom": 3.54}, "structure": {"cell": {"a": 2.921}, "sites": [["Mn", "1a", 0, 0, 0], ["Ni", "1b", 0.5, 0.5, 0.5]], "relaxed_in": "r²SCAN", "starting_structure": "a calculated one from the Open Quantum Materials Database"}, "notes_on_the_results": {"notes": ["Formation energy by the RPA: −0.19 ± 0.08 eV per atom, from α-Mn (space group I-43m) and ferromagnetic fcc Ni (space group Fm-3m), whose energies were found beforehand. That form of Mn is over our size limit for this set-up of the RPA, so its energy is taken as that of antiferromagnetic γ-Mn (space group I4/mmm), less the 64 meV per atom by which PBE puts that above it. r²SCAN makes the moments of metallic Mn too large, so the magnetic part of its energy is the RPA's on PBEsol's orbitals, which in VASP lowers the metal's energy by 0.03 eV for each Mn atom. r²SCAN makes the moments of metallic Ni too large, so the magnetic part of its energy is the RPA's on PBEsol's orbitals, which in VASP changes the metal's energy by only 0.001 eV for each Ni atom. Solid Ni is as r²SCAN+rVV10 relaxed it, and Mn as PBE did.", "r²SCAN itself gives a formation energy of −0.292 eV per atom, from antiferromagnetic δ-Mn (space group Im-3m, lower in r²SCAN than its usual form). From the RPA's forms of the elements it would give about −0.35.", "Cohesive energy by the RPA: 3.54 ± 0.32 eV per atom, from free atoms, without zero-point motion. For comparison, it gives 2.46 for α-Mn and 4.3 ± 0.6 for ferromagnetic fcc Ni, in eV per atom.", "r²SCAN itself gives a cohesive energy of 4.23 eV per atom.", "MnNi was run with spin, in the magnetic order that it was relaxed in, and r²SCAN's orbitals give it up to 3.7 μB on an atom.", "The energy of MnNi is lowered by an estimated 0.01 eV per atom, in step with its pure elements' when their magnetism is taken from PBEsol's orbitals, which give truer moments."], "on_the_method": {"uncertainty_of_the_calculation": {"formation energy": "0.08 eV per atom", "cohesive energy": "0.32 eV per atom"}}}, "run_times": {"this_calculation": ["Choice of k-meshes: 1 s on 4 vCPUs (AMD EPYC).", "VASP, r²SCAN ground state, 2 runs (2 atoms, spin-polarised): 25 s (4×4×4 k-mesh) and 2.5 min (24×24×24 k-mesh) on 16 vCPUs (AMD EPYC).", "VASP, RPA@r²SCAN total energy with its ground state (2 atoms, 4×4×4 k-mesh, 460 eV cutoff, all bands, 307 eV response cutoff, spin-polarised): 4.3 min on 16 vCPUs (AMD EPYC).", "VASP, RPA@r²SCAN total energy at reduced cutoffs with its ground state, 3 runs (2 atoms, 380 eV cutoff, bands to 220 eV, 150 eV response cutoff, spin-polarised): from 95 s (5×5×5 k-mesh) to 6.1 min (6×6×6 k-mesh) on 16 vCPUs (AMD EPYC), summing to 9.6 min.", "Together these used 4.5 vCPU-hours."]}}